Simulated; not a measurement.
{"formula": "Ti4V3Mo4", "space_group": "C2/m", "property": "plasma frequency and Fermi velocity", "method": {"name": "r²SCAN", "program": "The DFT code and BoltzTraP2 26.3.1", "known_error": "In our tests on 28 metals, its plasma frequencies missed the measured ones by 13% in the median and were mostly too high, most of all in the magnets Fe and FeSn, at 1.7 and 2.6 times the measured."}, "notes": ["BoltzTraP2 interpolated the bands from 3749 irreducible k-points. The sums over the Fermi surface are at 300 K, without spin–orbit coupling. The plasma frequency is Drude's, unscreened. All electrons are taken to have one mean free path λ, which isn't calculated. Correlations that make electrons heavier are left out.", "These are the figures of the magnetic order that is given, and can change much with that order.", "The remaining notes are on the crystal's structure and ground state.", "r²SCAN can give a metal moments that are too large, or that the real one lacks, and can choose the wrong order."], "structure": {"cell": {"a": 28.003, "b": 4.35, "c": 2.783, "beta": 93.83}, "sites": [["Ti", "4i", 0.09, 0, 0.6955], ["Ti", "4i", 0.2742, 0, 0.2243], ["V", "2a", 0, 0, 0], ["V", "4i", 0.3644, 0, 0.876], ["Mo", "4i", 0.1798, 0, 0.4325], ["Mo", "4i", 0.4547, 0, 0.6483]], "relaxed_in": "r²SCAN", "starting_structure": "a calculated one from the Alexandria database"}, "values": {"plasma_frequency_eV": 3.21, "rms_fermi_velocity_1e5_m_per_s": 2.56, "resistivity_times_mean_free_path_1e-16_ohm_m2": 13.6, "lowest_plasma_frequency_eV": 2.17, "highest_plasma_frequency_eV": 4.25, "resistivity_times_mean_free_path_along_best_axis_1e-16_ohm_m2": 8.19, "resistivity_times_mean_free_path_along_worst_axis_1e-16_ohm_m2": 25.3}, "ground_state": {"method": "r²SCAN", "program": "dft", "energy_above_hull_meV_per_atom": 40, "magnetic_order": "antiferromagnetic"}, "notes_on_the_results": {"notes": ["The plasma frequency is 4.25 eV along c, 2.83 along b and 2.17 normal to the bc plane, with a root mean square of 3.21. On their own k-mesh, these sums have 0.93 states per eV and atom at the Fermi level.", "The resistivity times λ is 8.19 × 10⁻¹⁶ Ω m² along c, 16.9 along b and 25.3 normal to the bc plane, with a harmonic mean of 13.6."]}, "run_times": {"this_property": ["r²SCAN single point with band energies, 23 runs (22 atoms, 288 k-points, spin-polarised): from 72 s (bands at 82 k-points) to 3.5 min (bands at 341 k-points) on 16 vCPUs (AMD EPYC), summing to 54 min.", "BoltzTraP2, band interpolation and Boltzmann transport, 4 runs (22 atoms): from 4 s (34 bands, 82 irreducible k-points) to 13 s (36 bands, 1,319 irreducible k-points) on 4 vCPUs (AMD EPYC), summing to 29 s.", "BoltzTraP2, band interpolation and Boltzmann transport (22 atoms, 36 bands, 3,749 irreducible k-points): 66 s on 32 vCPUs (AMD EPYC).", "Together these used 15 vCPU-hours."]}}